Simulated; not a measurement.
{"formula": "In4I3Br", "space_group": "P2/c", "property": "electric field gradients and quadrupole couplings", "method": {"name": "r²SCAN+rVV10", "program": "dft", "known_error": "In our tests on 74 crystals, 83 quadrupole couplings of various elements lay typically 10% from the measured ones, and within 25% four times in five, though small ones can be far off."}, "notes": ["The gradients are for atoms at rest. Vzz is the tensor's principal value of largest size. A coupling is the size of eQVzz/h, for the isotope's tabulated quadrupole moment Q (Stone, IAEA, INDC(NDS)-0833, 2021). A site's number counts its element's sites in the structure's order.", "Spin–orbit coupling is left out, which can move the gradients at and beside In and I. In our tests it moved some heavy elements' by next to nothing, and Bi's in Bi₂Se₃ by over half.", "The remaining notes are on the crystal's structure and ground state.", "The gap of a halide in r²SCAN+rVV10 is typically 25 to 35% too narrow, by our tests."], "caution": "Some of these results are doubtful; see the notes after them.", "structure": {"cell": {"a": 8.106, "b": 10.66, "c": 7.392, "beta": 115.61}, "sites": [["In", "4g", 0.2836, 0.1463, 0.0608], ["In", "4g", 0.2331, 0.3629, 0.433], ["I", "2e", 0, 0.0503, 0.25], ["I", "2e", 0, 0.6442, 0.25], ["I", "2f", 0.5, 0.8581, 0.25], ["Br", "2f", 0.5, 0.4669, 0.25]], "relaxed_in": "r²SCAN+rVV10", "starting_structure": "a calculated one from the Alexandria database"}, "values": {"sites": {"In1": {"Vzz_1e21_V_per_m2": -4.14, "asymmetry": 0.23, "isotope": "115In", "quadrupole_coupling_size_MHz": 77.2, "highest_NQR_line_MHz": 12.8}, "In2": {"Vzz_1e21_V_per_m2": -3.88, "asymmetry": 0.81, "isotope": "115In", "quadrupole_coupling_size_MHz": 72.4, "highest_NQR_line_MHz": 11.4}, "I1": {"Vzz_1e21_V_per_m2": -11.1, "asymmetry": 0.41, "isotope": "127I", "quadrupole_coupling_size_MHz": 184, "highest_NQR_line_MHz": 53.6}, "I2": {"Vzz_1e21_V_per_m2": 3.52, "asymmetry": 0.62, "isotope": "127I", "quadrupole_coupling_size_MHz": 58.5, "highest_NQR_line_MHz": 16.5}, "I3": {"Vzz_1e21_V_per_m2": -8.1, "asymmetry": 0.07, "isotope": "127I", "quadrupole_coupling_size_MHz": 135, "highest_NQR_line_MHz": 40.4}, "Br": {"Vzz_1e21_V_per_m2": 4.65, "asymmetry": 0.73, "Vzz_axis": "at 44° to its shortest bond (to In)", "isotope": "79Br", "quadrupole_coupling_size_MHz": 34.7, "highest_NQR_line_MHz": 18.8}}}, "ground_state": {"method": "r²SCAN+rVV10", "program": "dft", "energy_above_hull_meV_per_atom": 35, "magnetic_order": "none"}, "notes_on_the_results": {"notes": ["By Löwdin's projections, Br's p orbital along the axis of Vzz holds 1.75 electrons, and the two across it 1.79 each on average. These counts move charge from anions to cations, so they compare only between sites with like neighbours, and to about 0.03 electron. In our tests an imbalance of under 0.2 electron followed the gradient poorly.", "Where the asymmetry is near 1, Vzz's sign and axis say little.", "The remaining notes are on the crystal's structure and ground state.", "The crystal's relaxation moved far from the starting structure."]}, "run_times": {"this_property": ["r²SCAN+rVV10 single point with electric field gradients (16 atoms, 72 k-points): 24 s on 16 vCPUs (Intel Xeon).", "r²SCAN+rVV10 single point (16 atoms, 72 k-points): 35 s on 16 vCPUs (Intel Xeon).", "Together these used 16 vCPU-minutes."]}}